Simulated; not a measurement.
{"formula": "BaZnF6", "space_group": "R-3m", "property": "magnetic ordering temperature, exchange couplings and magnons", "method": {"name": "r²SCAN linear response, with a classical Monte Carlo", "program": "The DFT code and UppASD 6.0.2", "known_error": "Our tests had too few crystals with such spins to give its error."}, "notes": ["The spins are turned slightly, with all the electrons free to relax, and the energy is mapped on E = −Σ J e·e over pairs of unit vectors, so a positive J favours parallel spins.", "The response is on a k-mesh of 108 points, with 332 empty bands and a smearing of 0.05 eV.", "The Curie–Weiss temperature is much rougher than an ordering temperature, and can have the wrong sign where couplings compete.", "The remaining notes are on the crystal's structure and ground state.", "r²SCAN can choose the wrong magnetic order, or give one to a crystal that really has none."], "caution": "Some of these results are doubtful; see the notes after them.", "values": {"neel_temperature_K": null}, "structure": {"cell": {"a": 7.424, "c": 7.057}, "sites": [["Ba", "3a", 0, 0, 0], ["Zn", "3b", 0, 0, 0.5], ["F", "18h", 0.1156, 0.8844, 0.6612]], "relaxed_in": "r²SCAN", "starting_structure": "a calculated one from the Alexandria database"}, "ground_state": {"method": "r²SCAN", "program": "dft", "energy_above_hull_meV_per_atom": 75, "magnetic_order": "antiferromagnetic"}, "notes_on_the_results": {"notes": ["None of the figures below is given as a value, since its spins lie on molecules or small clusters, whose atoms turn together, and the model takes each atom for a spin of its own.", "In this calculation it is an insulator, with a gap of 0.44 eV. That is judged on a k-mesh, between whose points so narrow a gap may close. Its spins are Zn 0.49 and F 0.24 μB, as the DFT code shares out the whole cell's spin among its atoms, which gives them much of what they induce around them.", "The chief couplings in meV, each with the first atom's number of such neighbours and how their spins lie: Zn–F +109.0 (6 at 1.87 Å, parallel); F–F +1.4 (2 at 2.58 Å, parallel), −0.42 (2 at 2.72 Å, parallel), +4.8 (1 at 2.76 Å, opposed), +1.7 (2 at 2.80 Å, half opposed), −0.24 (4 at 3.38 Å, half opposed), +26.5 (1 at 3.74 Å, parallel).", "All of one atom's couplings add up to: Zn +671, F +136 meV. In such a sum each counts as positive where it favours this order. The model fades them out between 7 and 14 Å, and each sum is of the faded ones, though the chief couplings are given whole. In the model, parallel spins lie 0.45 meV per spin above this order, with the structure held.", "This order isn't quite stable in the model, but cooling it in UppASD finds nothing that is lower by a thousandth of its energy.", "In a classical Monte Carlo (UppASD) it is disordered even at a twenty-fifth of the 1110 K of mean field, so no ordering temperature or magnons are given. Its couplings of over a twentieth of the strongest join the spins only into small groups. The Curie–Weiss temperature is +1050 K for these classical spins.", "With the same couplings, quantum spins that all had one S would have mean-field and Curie–Weiss temperatures (S + 1)/S times as large as these classical ones. But the model's moments differ in size, and if the real spins do too, no such factor holds.", "The remaining notes are on the crystal's structure and ground state.", "The crystal's relaxation began in space group C2/m with 8 atoms in the primitive cell, and ended within 0.03 Å of the higher symmetry of space group R-3m.", "In r²SCAN, a gap as narrow as this crystal's is often half the real one, or less."]}, "run_times": {"this_property": ["r²SCAN single point (32 atoms, 49 k-points, spin-polarised, light settings): 15 s on 16 vCPUs (Intel Xeon).", "r²SCAN single point with exchange couplings (32 atoms, 108 k-points, spin-polarised): 59 min on 16 vCPUs (Intel Xeon).", "UppASD, classical Heisenberg Monte Carlo temperature scan with the model's ground state and spin waves (28 spins and 9,868 couplings per cell, supercells of some thousands of spins): 21 s on 16 vCPUs (AMD EPYC).", "Together these used 16 vCPU-hours."]}}